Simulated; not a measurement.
{"material": "amorphous Si₀.₇La₀.₃O₁.₈₅ on monolayer WS₂", "family": "amorphous insulators on monolayer channels", "design": {"channel": "WS2", "host": "Si", "guest": "La", "share": 0.3, "nitrogen": 0}, "what": "band alignment of amorphous Si₀.₇La₀.₃O₁.₈₅ and monolayer WS₂, as the mean of 16 stacks", "method": "A stack is periodic, with one perfect trigonal prismatic sheet of 12 formula units between the two faces of a film of the insulator. The film was melted and quenched alone by the learned potential PET-MAD, with every mass set to 25 u, and four hydrogens on each face, which extra anions balance (two H₂O in an oxide). Restraints kept it within 21 Å, the anions apart, and each hydrogen on an anion near its face. That potential, with D3's dispersion, laid the sheet on the film and set the stack's height. Then r²SCAN+rVV10 relaxed its atoms for up to about eight steps at Γ, and r²SCAN at one other k-point lined up the sheet and the film's middle by the potentials at their atoms. The insulator's edges are medians over 6 cells of the glass alone, which PET-MAD quenched and r²SCAN relaxed. They are from PBE0 with 1/ε∞ of exact exchange, in one snapshot of PET-MAD's zero-point and 300 K vibrations. The sheet is cut from the 2H crystal, as r²SCAN+rVV10 relaxes that. Its edges are the free sheet's in HSE06, each moved as spin–orbit coupling moves r²SCAN's. The code is our DFT code, but for the crystal, the spin–orbit shifts and the glass's ε∞, which are VASP's. The optical permittivity is from r²SCAN in VASP.", "check_against_measurements": {"summary": "This method failed its check, against 20 barriers for holes by photoemission on MoS₂ and WS₂ of one or more layers. A change of insulator was 1.31 eV off (root mean square), where 0.5 was allowed and predicting no change gives 1.28. The values were 1.0 eV off, and the worst, one each of TiO₂ and ZnO, 2.5 eV. Three changes of channel on silica were 0.95 eV off, against 0.57. Six conduction edges by internal photoemission were from 0.4 eV too low to 1.4 eV too high. These figures are from before hydrogen was tethered to the anions in the melt. The channel's gap, which the barrier for electrons subtracts, is unchecked, as are the density, the permittivity and the bonds.", "properties": {}}, "caveats": ["The barriers rest on the dipoles of the film's faces, which the potential and the assumed amount of hydrogen set, and the standard errors leave that out. The potential feels no long-range field, and nothing keeps a film unpolarised. So a stack's barriers are for the film's middle, between faces whose own can differ by 2 eV. An insulator that is grown on a sheet may meet it quite differently, and its screening of the sheet's gap isn't included.", "A stack has a gap if r²SCAN gives it over 0.3 eV at its one k-point. The others are averaged in, and the mean is unsound if they are the majority.", "By our own rule, a cell is partly crystallised if its cations' strongest Bragg peak is over half a perfect crystal's. Glassy ones have 0.15 to 0.4 of it, and some lie between.", "The hybrid's gaps of these glasses can miss those of real films by about 2 eV either way. Silica's is 9.9 eV against a measured 8.9 (Afanas'ev and Stesmans, 2000).", "The quick quench leaves defects in some films, such as molecules of water, or silicon with under four anions."], "against_photoemission": "This very pair wasn't compared. In the check's SiO₂ on monolayer WS₂, the barrier for holes is 0.97 eV above one group's measured value. In the check's SiO₂ on multilayer WS₂, the insulator's conduction edge over the channel's valence edge is 0.59 eV above one group's measured value, and the barrier for holes is 0.85 eV above one group's measured value. This design may miss by another amount.", "percent_of_stacks_with_a_gap": 100.0, "channel_gap_ev": 2.09, "values": {"electron_barrier_ev": 2.603, "hole_barrier_ev": 3.208, "insulator_gap_ev": 7.901, "density_g_cm3": 3.564, "optical_permittivity": 2.716}, "standard_errors_of_sampling": {"electron_barrier_ev": 0.157, "hole_barrier_ev": 0.124, "insulator_gap_ev": 0.108, "density_g_cm3": 0.054, "optical_permittivity": 0.037}, "standard_deviation_between_stacks_ev": 0.44, "with_the_glass_edges_from": {"r2scan": {"electron_barrier_ev": 1.503, "hole_barrier_ev": 1.331}, "hse06": {"electron_barrier_ev": 2.013, "hole_barrier_ev": 2.097}, "dielectric_dependent_pbe0_at_rest": {"electron_barrier_ev": 2.733, "hole_barrier_ev": 3.247}}, "partly_crystallised_but_counted_with_the_rest": {"stacks": "0 of 16", "cells_of_the_glass": "0 of 6"}, "estimate_for_four_sheets": {"how": "No such stack was calculated. Four free sheets' edges are placed by the potentials at their outermost sheet's atoms, in the monolayer's line-up. They are from a 6×6 k-mesh, which can widen the gap by about 0.1 eV.", "electron_barrier_ev": 2.638, "hole_barrier_ev": 3.589, "channel_gap_ev": 1.674}, "definitions": "The barrier for holes is the channel's valence edge less the insulator's, and that for electrons is the insulator's conduction edge less the channel's. By our own rule, the glass's valence edge passes over one filled level for every 20 anions, which in oxides usually puts it 0.2 to 0.7 eV under the highest, and with nitrogen can put it further. Its conduction edge passes over up to as many empty levels that are spread over fewer than ten atoms.", "run_times": ["r²SCAN and HSE06 on the channel in our DFT code, 2 runs (3 to 12 atoms): 22 to 28 s each on 16 vCPUs (AMD EPYC, Intel Xeon).", "melt, quench and vibrations of the glass with PET-MAD, 6 runs (114 atoms): 1,766 to 1,977 s each on 4 vCPUs (AMD EPYC).", "r²SCAN relaxation of the glass in our DFT code, 6 runs (114 atoms): 134 to 541 s each on 16 vCPUs (AMD EPYC, Intel Xeon).", "levels of the glass in our DFT code, once with HSE06 and twice with dielectric-dependent PBE0, 6 runs (114 atoms): 305 to 503 s each on 16 vCPUs (AMD EPYC, Intel Xeon).", "melt and quench of the film with PET-MAD, 16 runs (126 atoms): 1,915 to 2,377 s each on 4 vCPUs (AMD EPYC).", "relaxation of the sheet on the film with PET-MAD and D3, 16 runs (162 atoms): 507 to 675 s each on 4 vCPUs (AMD EPYC).", "r²SCAN+rVV10 relaxation of the stack in our DFT code, 16 runs (162 atoms): 67 to 186 s each on 16 vCPUs (AMD EPYC, Intel Xeon)."]}